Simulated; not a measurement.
{"formula": "TiSn7O16", "space_group": "Immm", "property": "point defect", "of": {"defect": "Ti on Sn's site", "site": ["Sn", "4i", 0, 0, 0.2474]}, "method": {"name": "HSE06 supercell at one k-point, with the atoms held where r²SCAN left them after a search in PBEsol, and corrected for its size", "program": "VASP 6.6.1, with our DFT code for the band gap and the permittivities, and pydefect 0.10.1 for the correction", "known_error": "This sort of defect wasn't checked systematically, but donors' levels deeper than 0.1 eV were 0.3 eV from measured ones on average, and anion vacancies' 0.5 eV."}, "notes": ["VASP then ran HSE06 on four of the defect's structures and on the perfect cell, with the atoms held. Those are the states that were stable in r²SCAN or might become so, and the hybrid hasn't tested any other charge. The valence-band top is the perfect cell's highest level, moved by r²SCAN's step from its k-point to the true top, and the gap of 3.4 eV is HSE06's by our DFT code. These values leave out spin–orbit coupling, which hardly changes the ground state's gap.", "An electron that might trap itself beside it wasn't sought.", "The remaining notes are on the crystal's structure and ground state.", "The gap in r²SCAN is typically 20 to 30% too narrow, by our tests."], "caution": "Some of these results are doubtful; see the notes after them.", "values": {"stable_charges": null, "transition_levels": null}, "structure": {"cell": {"a": 6.7, "b": 6.708, "c": 12.692}, "sites": [["Ti", "2a", 0, 0, 0], ["Sn", "2c", 0.5, 0.5, 0], ["Sn", "4i", 0, 0, 0.2474], ["Sn", "4j", 0.5, 0, 0.1236], ["Sn", "4j", 0.5, 0, 0.3757], ["O", "4e", 0.2988, 0, 0], ["O", "4f", 0.1955, 0.5, 0], ["O", "8l", 0, 0.1904, 0.1189], ["O", "8l", 0, 0.1944, 0.374], ["O", "8m", 0.3058, 0, 0.2499]], "relaxed_in": "r²SCAN", "starting_structure": "an ordered model of a disordered alloy, made by putting other elements into a structure from the Materials Project or the Crystallography Open Database and relaxing it with the learned potential PET-OMat"}, "ground_state": {"method": "r²SCAN", "program": "our DFT code", "energy_above_hull_meV_per_atom": 15, "magnetic_order": "none"}, "notes_on_the_results": {"notes": ["Charges from +2 to −2 were calculated, in a supercell of 96 atoms whose images lie 9.5 Å apart. There, at one mean-value k-point, away from Γ, VASP relaxed 17 defect structures with PBEsol, and then, with r²SCAN, the best at each charge that the defect held. A relaxation stops, often at its first step in the second functional, once it is predicted to gain under 4 meV more in the first or 8 meV in the second, and that gain is counted. One that runs out of steps may have up to 50 meV left. The size correction (after Kumagai and Oba) uses a static permittivity of 13.3 to 18.1 by axis. Of three sites it is on the one that is lowest at a charge of 0, by 0.09 and 0.14 eV in PBEsol. Its other charges were started only there, and on another site its levels may differ. Of the four sites that Sn has, only three were calculated.", "Its levels in HSE06 aren't settled, since the study in r²SCAN, with self-interaction taken out, traps a hole on it, and the hybrid binds it less than that study does, and by under 0.6 eV if at all, on a structure from that study.", "Counting from the valence-band top, the study from r²SCAN's energies, in the same gap, has (+1/0) at 0.42 eV. That study's energy at a charge of +1 isn't plain r²SCAN's, whose self-interaction tends to spread a carrier. The trapped hole's energy is taken from its orbital, as calculated in the same structure without that carrier. Not all of that study's levels are settled.", "These further numbers aren't settled. By HSE06's own states, at +2, +1, 0 and −1, (+2/+1) lies 0.21 eV above the valence-band top, and (+1/0) lies 0.24 eV above the valence-band top."]}, "run_times": {"this_property": ["Our DFT code, r²SCAN single point (24 atoms, 32 k-points): 19 s on 4 vCPUs (Intel Xeon).", "Our DFT code, HSE06 single point (24 atoms, 32 k-points): 62 s on 16 vCPUs (AMD EPYC).", "Our DFT code, r²SCAN single point with band energies (24 atoms, 75 k-points, bands at 4 k-points): 23 s on 4 vCPUs (Intel Xeon).", "Our DFT code, r²SCAN DFPT Γ-point phonons, permittivity and Born charges with their ground state (24 atoms, 72 k-points, further k-points of its own for the field's response): 95 s on 16 vCPUs (AMD EPYC).", "pydefect, finite-size charge corrections, 21 runs: 2 to 9 s each on 4 vCPUs, summing to 69 s.", "Its runs, timed or not, include those on the perfect crystal, and the semilocal search for the defect's structures."]}}